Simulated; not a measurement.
{"material": "amorphous Al₅₀Sr₃₈La₁₂ oxide", "family": "amorphous high-κ oxides", "design": {"base": "Al", "second": "La", "second_percent": 12, "third": "Sr", "third_percent": 38, "fourth": null, "fourth_percent": 0, "nitrogen": 0}, "nominal_atomic_percent": {"Al": 21.65, "La": 5.19, "O": 56.71, "Sr": 16.45}, "method": "One cell of this glass, which learned potentials quenched from the melt and DFT then relaxed. One cell's values scatter about the glass's. Springs kept the hot anions from pairing. So fast a quench leaves more disorder than a real glass has, and the composition may really crystallise or unmix. VASP then calculated the cells in r²SCAN+rVV10 at one k-point, without spin. A cell counts as relaxed if no force is over 0.15 eV/Å. A learned potential proposes how the ions follow a strain or a field, and directions in which it slides are pinned. That can leave one cell's modulus a fifth too high. The moduli are Voigt's averages, an upper bound. Neighbours are counted within 1.32 times the cation's usual distance to its three nearest anions, and their means are over the cations. The mean bond length averages each kind of bond's median. The formation energy is from the elements' crystals and molecules, whose runs had their own cutoff and k-meshes, with no correction. The electrons' responses are plain r²SCAN's. The spectrum is of independent electrons on a finer mesh, with the empty bands raised by HSE06's shift. Tauc's line is fitted where α is 30,000 to 200,000 per cm, and no gap is given where it ends well below the cells' lowest transitions. The index is at 633 nm, from ε∞ in a finite field, with that spectrum's dispersion.", "check_against_measurements": {"summary": "Against measurements on dense films and bulk glasses of oxides and oxynitrides, this method's mean error, and its root-mean-square error in a change, were: density 1% low and 5% (45 cases); Young's modulus 18% low and 21% (29 cases); index 1% high and 3% (34 cases); dielectric constant κ 3% low and 37% (76 cases); Tauc gap 13% low and 23% (31 cases, and 1 with no value). Over amorphous materials of all sorts, they were 1% high and 2% for 50 bond lengths, and 1% high and 13% for 53 coordination numbers. No formation energy or thermal conductivity was compared.", "properties": {"density": {"bar": "met", "least_change_taken_as_resolved": "12%"}, "Young's modulus": {"bar": "missed, with an error in a change of 21% (23% among films), against a bar of 11% and 64% for predicting no change", "least_change_taken_as_resolved": "26%"}, "refractive index": {"bar": "missed, with an error in a change of 4.1% among films, against a bar of 3.5% and 19% for predicting no change", "least_change_taken_as_resolved": "7%"}, "dielectric constant κ": {"bar": "missed, with an error in a change of 37% (45% among films), against a bar of 15% and 90% for predicting no change", "least_change_taken_as_resolved": "57%"}, "Tauc gap": {"bar": "missed, with an error in a change of 23%, against a bar of 9% and 39% for predicting no change", "least_change_taken_as_resolved": "26%"}, "mean bond length": {"bar": "missed, with an error in a change of 2.7% among films, against a bar of 2% and 22% for predicting no change", "least_change_taken_as_resolved": "4%"}, "mean coordination number": {"bar": "missed, with an error in a change of 13% (15% among films), against a bar of 10% and 69% for predicting no change", "least_change_taken_as_resolved": "17%"}}}, "atoms_in_the_cell": {"Al": 21, "La": 5, "O": 55, "Sr": 16}, "density_g_per_cm3": 4.108, "youngs_modulus_gpa": 76.998, "mean_coordination": 5.167, "mean_bond_length_angstrom": 2.243, "formation_energy_ev_per_atom": -3.285, "bulk_modulus_gpa": 72.291, "shear_modulus_gpa": 29.111, "failures": [], "structure_from_the_learned_potential": {"cubic_cell_side_angstrom": 11.289, "positions_angstrom": {"Al": [[3.217, 9.803, 5.645], [0.617, 6.895, 11.143], [3.074, 3.594, 7.193], [2.934, 3.294, 2.256], [7.905, 3.15, 3.347], [5.106, 3.788, 4.72], [6.814, 2.486, 0.453], [1.859, 5.773, 8.493], [10.886, 6.892, 6.982], [0.679, 1.127, 2.191], [8.513, 8.85, 6.602], [1.767, 6.069, 2.239], [3.422, 5.403, 11.188], [6.166, 9.191, 1.578], [6.452, 5.116, 9.829], [7.363, 11.07, 7.798], [10.609, 4.0, 7.916], [9.35, 5.547, 9.553], [4.532, 10.213, 8.141], [6.35, 0.11, 10.722], [0.558, 10.074, 0.224]], "La": [[10.917, 8.49, 4.256], [6.628, 0.458, 4.884], [5.946, 2.566, 8.13], [9.946, 1.03, 5.822], [3.53, 8.793, 10.687]], "O": [[6.495, 4.868, 8.066], [0.378, 5.781, 1.193], [10.81, 0.582, 7.771], [7.035, 3.524, 1.834], [4.395, 3.138, 3.21], [7.852, 1.087, 0.386], [9.791, 3.817, 9.532], [2.416, 1.609, 2.161], [10.235, 8.491, 6.739], [3.259, 6.421, 1.337], [3.269, 5.35, 7.567], [0.21, 1.515, 3.859], [6.757, 3.202, 4.731], [5.365, 1.415, 0.275], [1.503, 9.88, 5.123], [7.743, 1.204, 6.796], [7.857, 6.087, 10.266], [5.102, 5.547, 4.65], [9.568, 8.402, 2.551], [3.089, 10.637, 7.211], [11.139, 6.299, 5.378], [9.823, 5.725, 7.829], [5.827, 10.669, 7.043], [8.172, 9.586, 8.159], [1.986, 4.533, 3.057], [8.395, 1.468, 3.623], [0.926, 4.287, 8.543], [1.096, 7.176, 7.83], [10.396, 6.706, 10.345], [10.24, 10.209, 10.892], [6.571, 7.542, 2.036], [7.522, 7.467, 6.197], [6.651, 3.457, 10.307], [7.171, 0.678, 9.26], [3.617, 2.682, 8.601], [1.215, 8.406, 0.382], [4.041, 10.903, 4.478], [0.649, 10.652, 1.918], [8.931, 4.568, 3.568], [11.22, 1.797, 0.75], [1.823, 3.502, 5.976], [8.383, 10.141, 5.39], [4.46, 3.0, 6.148], [4.984, 5.755, 10.559], [9.975, 3.333, 6.468], [1.855, 10.553, 10.388], [4.761, 10.894, 9.77], [6.874, 9.814, 0.101], [2.057, 6.114, 10.24], [3.952, 8.233, 5.463], [4.326, 8.531, 8.613], [6.608, 10.289, 2.909], [1.511, 7.327, 3.373], [4.434, 9.564, 1.386], [3.029, 3.796, 0.519]], "Sr": [[2.552, 6.156, 5.259], [5.232, 6.835, 7.249], [0.83, 9.919, 7.987], [11.226, 4.014, 4.4], [8.103, 5.058, 5.952], [2.352, 1.321, 5.155], [8.93, 6.312, 1.791], [6.191, 8.257, 4.396], [3.144, 1.357, 10.485], [8.622, 8.613, 10.258], [5.458, 5.463, 2.147], [4.685, 0.625, 2.37], [8.941, 10.9, 1.958], [2.536, 9.342, 2.814], [0.521, 3.78, 11.043], [9.66, 1.137, 9.978]]}}, "structure_relaxed_by_dft": {"cubic_cell_side_angstrom": 11.271, "positions_angstrom": {"Al": [[3.204, 9.777, 5.648], [0.61, 6.887, 11.119], [3.107, 3.589, 7.165], [2.923, 3.291, 2.239], [7.915, 3.145, 3.326], [5.115, 3.796, 4.674], [6.79, 2.48, 0.453], [1.86, 5.744, 8.481], [10.859, 6.869, 6.973], [0.663, 1.122, 2.209], [8.522, 8.861, 6.578], [1.756, 6.064, 2.24], [3.401, 5.394, 11.16], [6.162, 9.193, 1.58], [6.442, 5.117, 9.833], [7.335, 11.062, 7.796], [10.59, 3.973, 7.909], [9.32, 5.535, 9.538], [4.528, 10.186, 8.137], [6.326, 0.119, 10.714], [0.551, 10.051, 0.222]], "La": [[10.877, 8.473, 4.267], [6.632, 0.457, 4.855], [5.969, 2.596, 8.093], [9.946, 1.025, 5.82], [3.54, 8.764, 10.687]], "O": [[6.519, 4.898, 8.065], [0.365, 5.777, 1.191], [10.888, 0.65, 7.773], [7.055, 3.534, 1.818], [4.409, 3.153, 3.159], [7.817, 1.068, 0.393], [9.755, 3.801, 9.522], [2.388, 1.615, 2.148], [10.231, 8.477, 6.751], [3.242, 6.414, 1.328], [3.287, 5.331, 7.572], [0.216, 1.492, 3.888], [6.761, 3.195, 4.698], [5.335, 1.415, 0.288], [1.488, 9.849, 5.121], [7.734, 1.194, 6.785], [7.849, 6.067, 10.308], [5.113, 5.561, 4.618], [9.557, 8.39, 2.541], [3.078, 10.595, 7.22], [11.06, 6.27, 5.362], [9.803, 5.707, 7.82], [5.82, 10.62, 7.022], [8.184, 9.6, 8.133], [1.987, 4.528, 3.056], [8.412, 1.468, 3.61], [0.915, 4.271, 8.562], [1.108, 7.135, 7.781], [10.381, 6.707, 10.305], [10.228, 10.185, 10.836], [6.564, 7.54, 2.03], [7.531, 7.48, 6.164], [6.627, 3.452, 10.29], [7.136, 0.698, 9.246], [3.659, 2.647, 8.545], [1.214, 8.392, 0.389], [4.024, 10.897, 4.493], [0.617, 10.633, 1.916], [8.949, 4.556, 3.548], [11.131, 1.791, 0.798], [1.827, 3.518, 5.979], [8.456, 10.142, 5.351], [4.473, 3.013, 6.102], [4.974, 5.757, 10.557], [9.958, 3.331, 6.445], [1.854, 10.529, 10.379], [4.759, 10.871, 9.758], [6.85, 9.798, 0.09], [2.048, 6.118, 10.22], [3.935, 8.206, 5.466], [4.354, 8.501, 8.622], [6.598, 10.291, 2.912], [1.497, 7.312, 3.385], [4.424, 9.551, 1.403], [2.99, 3.791, 0.504]], "Sr": [[2.537, 6.144, 5.26], [5.235, 6.82, 7.229], [0.817, 9.902, 8.018], [11.222, 3.999, 4.386], [8.139, 5.081, 5.903], [2.299, 1.283, 5.256], [8.931, 6.277, 1.774], [6.138, 8.21, 4.379], [3.126, 1.355, 10.43], [8.587, 8.595, 10.234], [5.455, 5.462, 2.1], [4.632, 0.624, 2.377], [8.955, 10.889, 1.967], [2.5, 9.332, 2.815], [0.473, 3.765, 11.052], [9.624, 1.137, 9.98]]}}, "run_times": ["melt and quench on the learned potential PET-MAD-S 1.6 (with VASP's single points, to correct its pressure), 6 runs (97 atoms): 6,741 to 10,267 s each on 4 vCPUs (AMD EPYC).", "r²SCAN+rVV10 relaxation in VASP, 6 runs (97 atoms): 489 to 3,154 s each on 16 vCPUs (AMD EPYC).", "r²SCAN response to a field in VASP, 4 runs (97 atoms): 1,313 to 2,641 s each on 16 vCPUs (AMD EPYC, Intel Xeon).", "r²SCAN+rVV10 force constants in VASP, 4 runs (97 atoms): 547 to 868 s each on 16 vCPUs (AMD EPYC, Intel Xeon).", "r²SCAN+rVV10 elastic constants in VASP, 6 runs (97 atoms): 783 to 1,499 s each on 16 vCPUs (AMD EPYC, Intel Xeon).", "HSE06 levels in VASP, 4 runs (97 atoms): 207 to 307 s each on 16 vCPUs (AMD EPYC, Intel Xeon).", "r²SCAN optical spectrum in VASP, 4 runs (97 atoms): 556 to 1,161 s each on 16 vCPUs (AMD EPYC, Intel Xeon)."]}